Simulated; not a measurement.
{"formula": "MoN", "space_group": "P-6m2", "property": "pair of antisites", "of": {"defect": "Mo and N on each other's sites", "ends_as": "another defect, in which an exchanged atom lies far from the site that it was given", "charge": 0}, "method": {"name": "r²SCAN supercell, relaxed in a fixed cell", "program": "dft", "known_error": "It wasn't checked against measurement; in seven tests a larger cell changed it by up to 0.34 eV, and may change it by more where the two atoms aren't neighbours or leave their sites."}, "notes": ["Two nearby atoms of unlike elements, from among Mo and N, were exchanged in a supercell of 64 atoms that repeats every 9.5 Å, and all atoms were relaxed in the fixed cell."], "caution": "Some of these results are doubtful; see the notes after them.", "values": {"energy_to_exchange_two_nearby_atoms_eV": 7.41}, "structure": {"cell": {"a": 2.862, "c": 2.84}, "sites": [["Mo", "1a", 0, 0, 0], ["N", "1d", "1/3", "2/3", 0.5]], "relaxed_in": "r²SCAN", "starting_structure": "a calculated one from the Open Quantum Materials Database"}, "ground_state": {"method": "r²SCAN", "program": "dft", "energy_above_hull_meV_per_atom": 140, "magnetic_order": "none"}, "notes_on_the_results": {"notes": ["The cheapest pair that stays exchanged is Mo–N (3.60 Å), whose exchange takes 7.41 eV.", "The exchanged N ends 1.4 Å from the site that it was given, so the energy is that of what the swap turns into, and not of a plain pair of antisites. The distances that shorten by 0.4 Å or more, to under 3.6 Å, are 3 Mo–N from 2.85 to 1.97 Å, 1 Mo–N from 3.60 to 2.09 Å, 6 Mo–Mo from 4.03 to 3.30 Å, 3 Mo–N from 3.60 to 3.15 Å, 2 Mo–N from 4.03 to 3.30 Å, 2 Mo–N from 4.03 to 3.53 Å and 2 more, which may include new bonds. Besides, 1 N and 1 Mo move by 1.3 to 1.4 Å.", "A learned potential (PET-OMat) gave DFT its first guess. It also pushed the atoms around this pair to look for other minima, and the lowest that it reached in that way led DFT to a higher form. Also relaxed: Mo–N (3.60 Å) from a pushed guess, 0.08 eV higher. Mo–N (2.18 Å) doesn't count, since on relaxing one of the two atoms goes back to its own site. The relaxation kept any symmetry that the pair has, which may be all that stops its atoms from going back.", "The remaining notes are on the crystal's structure and ground state.", "Another structure of this formula, a measured one (COD 1532798) in space group P6_3mc, lies 107 meV per atom below the crystal."]}, "run_times": {"this_property": ["The learned potential PET-OMat, relaxations of a supercell with an antisite pair, 2 runs (64 atoms, 1 defect position): 26 to 65 s each on 16 vCPUs.", "r²SCAN relaxation in a fixed cell, 4 runs (64 atoms, 3×3×3 k-mesh): from 61 s (5 steps) to 3.5 min (17 steps) on 16 vCPUs (AMD EPYC), summing to 7.7 min.", "r²SCAN single point, 8 runs (64 atoms): from 75 s (3×3×3 k-mesh, spin-polarised) to 4.6 min (6×6×6 k-mesh) on 16 vCPUs (AMD EPYC), summing to 17 min.", "r²SCAN single point, 2 runs (2 atoms): 4 s (864 k-points) and 7 s (6,912 k-points) on 4 vCPUs (Intel Xeon 6975P-C).", "Together these used 7.0 vCPU-hours.", "Its runs, timed or not, include those on the perfect crystal."]}}